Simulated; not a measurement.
{"formula": "ThReBr", "space_group": "P-3m1", "property": "electric field gradients and quadrupole couplings", "method": {"name": "r²SCAN+rVV10", "program": "dft", "known_error": "In our tests on 74 crystals, 83 quadrupole couplings of various elements lay typically 10% from the measured ones, and within 25% four times in five, though small ones can be far off."}, "notes": ["The gradients are for atoms at rest. Vzz is the tensor's principal value of largest size. A coupling is the size of eQVzz/h, for the isotope's tabulated quadrupole moment Q (Stone, IAEA, INDC(NDS)-0833, 2021). The gradients are calculated with harder PAW data than usual, which can change the gradients at elements other than Re by about a tenth.", "Spin–orbit coupling is left out, which can move the gradients at and beside Th and Re. In our tests it moved some heavy elements' by next to nothing, and Bi's in Bi₂Se₃ by over half."], "caution": "Some of these results are doubtful; see the notes after them.", "structure": {"cell": {"a": 4.184, "c": 11.17}, "sites": [["Th", "2c", 0, 0, 0.1861], ["Re", "2d", "1/3", "2/3", 0.0271], ["Br", "2d", "1/3", "2/3", 0.6353]], "relaxed_in": "r²SCAN+rVV10", "starting_structure": "a calculated one from the Alexandria database"}, "values": {"sites": {"Th": {"Vzz_1e21_V_per_m2": null}, "Re": {"Vzz_1e21_V_per_m2": -4.46, "asymmetry": 0.05, "Vzz_axis": "along c", "isotope": "187Re", "quadrupole_coupling_size_MHz": 209, "highest_NQR_line_MHz": 62.8}, "Br": {"Vzz_1e21_V_per_m2": -1.06, "asymmetry": 0.0, "isotope": "79Br", "quadrupole_coupling_size_MHz": 7.9, "highest_NQR_line_MHz": 3.95}}}, "ground_state": {"method": "r²SCAN+rVV10", "program": "dft", "energy_above_hull_meV_per_atom": 0, "magnetic_order": "none"}, "notes_on_the_results": {"notes": ["In 10²¹ V/m², Vzz comes out as +0.11 (asymmetry 0.07) at Th. That isn't given as a value, since it changes much with the k-points.", "At Re, a coarser mesh of k-points changes the gradient by 8%.", "By Löwdin's projections, Re's d orbitals hold 5.98 electrons, and dxy + dx²−y² − (dxz + dyz)/2 − dz² is −0.01, with z along the axis of Vzz. These counts move charge from anions to cations, so they compare only between sites with like neighbours, and to about 0.03 electron. A positive imbalance makes Vzz more positive, but uneven p orbitals, which aren't counted, often outweigh it.", "At Br, a coarser mesh of k-points may change the gradient by up to a quarter, or by 0.04 × 10²¹ V/m² where it is small.", "The remaining notes are on the crystal's structure and ground state.", "The crystal's relaxation began in space group C2/m with 6 atoms in the primitive cell, and ended within 0.03 Å of the higher symmetry of space group P-3m1."]}, "run_times": {"this_property": ["r²SCAN+rVV10 single point with electric field gradients, 2 runs (6 atoms, 800 eV cutoff): 56 s (1,125 k-points) and 6.3 min (2,400 k-points) on 16 vCPUs.", "r²SCAN+rVV10 single point (6 atoms, 576 k-points): 23 s on 16 vCPUs (Intel Xeon).", "Together these used 2.0 vCPU-hours."]}}